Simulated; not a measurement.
{"property": "adsorption energy", "adsorbate": "EtSH", "adsorbate_name": "ethanethiol", "adsorbate_formula": "C2H6S", "surface": "α-cristobalite SiO₂(101) with 4.9 single silanols per nm²", "series": ["Adsorption of H2S and the thiols, RSH, on α-cristobalite SiO₂(101) with 4.9 single silanols per nm², changing the group R", "Adsorption of ethyl compounds, EtX, on α-cristobalite SiO₂(101) with 4.9 single silanols per nm², changing the head group X", "Adsorption of EtSH on hydroxylated crystalline oxides, changing the oxide", "Adsorption of EtSH on hydroxylated SiO₂, changing its form and face", "Adsorption of EtSH on the metals, nitrides and oxides that meet in selective deposition, changing the surface", "Adsorption of EtSH on α-cristobalite SiO₂(101), changing how the surface is ended"], "definition": "The energy of the slab with one adsorbate, less those of the relaxed clean slab and the free adsorbate, so that a negative one means binding. It has no zero-point, thermal or spin–orbit term.", "method": "Plane-wave PAW DFT, with a dipole correction and Gaussian smearing of 0.01 eV, extrapolated to none. r²SCAN+rVV10 relaxed the slabs at a cutoff of 570 eV with the Γ point. rev-vdW-DF2, RPBE-D3, HSE06-D3 and ωB97M-V are self-consistent single points on those structures, at 510 eV (570 for ωB97M-V). D3 is the dftd3 library's, with zero damping for RPBE and Becke–Johnson damping for HSE06. The free adsorbate is in a box, at Γ, relaxed from a conformer that the learned potential OrbMol chose. The DFT code's cutoffs are the middle of a smooth edge, and its single points have its search for lower electronic states. The slab's runs have no spin, and that with the adsorbate was tested for a magnetic state.", "slab": "The slab was cut from the bulk crystal, with two sheets of tetrahedra. Its lowest layers are held at the bulk's places, and their cut bonds are capped with H. Its top was annealed with the learned potential PET-MAD-S 1.6, and r²SCAN+rVV10 then chose among several forms. Its cell has 64 O, 32 Si and 16 H, and one adsorbate on one side, which is 0.61 per nm².", "search": "The learned potential PET-MAD with D3 and another learned potential proposed poses from 240 starts and 72 further moves. DFT took a few steps in 10 trials, and went on to relax 4. The search was for the whole molecule, and didn't look for its reactions, whose products may lie much lower. Starts were put in contact, so a barrier may lie between the gas and a structure here.", "known_errors": "Against 14 measured energies of small molecules on hydroxylated silica, r²SCAN+rVV10 failed our check. It missed them by 0.51 eV on average (95% of their mean), mostly binding too strongly, and changes between like cases by 0.30 eV (326%). The other methods' errors in the energies were 83% in rev-vdW-DF2, 78% in RPBE-D3, 101% in HSE06-D3 and 93% in ωB97M-V. All but one of those cases set a powder against the best site of a small patch of glass, which has deep hollows and strained Si. They leave out additions across a Si–O bond, by a rule made after the first results. On quartz, the one crystal, r²SCAN+rVV10's error was 5%. In 76 adsorptions of molecules on silicon and, less often, its oxide and nitride, mostly weak ones, the mean differences from our values corrected to CCSD(T) were 8% (0.05 eV) for r²SCAN+rVV10, 10% for rev-vdW-DF2, 12% for ωB97M-V, 15% for RPBE-D3 and 17% for HSE06-D3. In 70 random cases, two searches that were at least as thorough as this one differed by over 0.05 eV in five (by up to 1.2 eV, or about 50%), and in a sixth only one of them found a minimum with the molecule whole. So a lower structure is missed in a few per cent or more. In 25 cases, 1.3 to 2 times the area moved the energy by 0.02 eV on average (1%), and 0.19 at most. In 27 cases on nine crystalline faces, a slab half as thick again moved it by 0.01 eV on average (1%) and 0.08 at most, but on rutile TiO₂(110) the thickness moved it by up to 0.3 eV (12%).", "adsorption_energy_eV": {"r²SCAN+rVV10": -0.62, "rev-vdW-DF2": -0.58, "RPBE-D3": -0.58, "HSE06-D3": -0.67, "ωB97M-V": -0.6}, "agreement": "The 5 functionals agree on the sign. They span 0.09 eV, or 15% of r²SCAN+rVV10's value.", "log10_of_the_desorption_rate_per_s": {"about": "Only an estimate, which takes the binding energy for the barrier. Its prefactor of 1e16 per second is assumed, and could be off by two or three powers of ten. Each 0.1 eV of error in the energy is about another, and r²SCAN+rVV10 mostly binds too strongly, so the true rate is probably higher, and may lie outside the range. A reaction may come first.", "150 °C": {"r²SCAN+rVV10": 9, "range_over_the_functionals": [8, 9]}, "300 °C": {"r²SCAN+rVV10": 11, "range_over_the_functionals": [10, 11]}}, "in_r²SCAN+rVV10": {"geometry": {"about": "A bond here is a distance within 0.4 Å of the sum of two covalent radii, or 0.3 Å with H.", "binding": "No atom of it is within bonding distance of the surface. It accepts 1 hydrogen bond.", "hydrogen_bonds_ang": [{"surface O–H···S": 2.21}], "height_of_its_lowest_C_over_the_outermost_O_ang": 1.17, "largest_move_in_the_slab_but_for_H_ang": {"O": 0.19}, "shortest_distance_to_its_periodic_images_ang": 9.52}, "parts_of_the_energy_eV": {"straining_the_slab": 0.08, "straining_the_adsorbate": 0.0, "joining_the_two_in_those_shapes": -0.7}, "rVV10's_term_within_the_whole_eV": -0.22, "bader_charges_e": {"net_on_the_adsorbate's_atoms": 0.06, "at_its_closest_bonds_before_and_after": {"surface H (which had bonds to 1 O)": [0.62, 0.62], "adsorbate S (which had bonds to 1 C and 1 H)": [0.0, -0.05]}}, "dipole_of_the_free_adsorbate_debye": 1.72, "shift_of_the_vacuum_level_on_adsorption_eV": -0.02, "other_relaxed_structures": [{"binding": "No atom of it is within bonding distance of the surface. It donates 1 hydrogen bond and accepts 1 hydrogen bond.", "energy_from_the_same_zero_eV": -0.61}], "structure": {"about": "In Å, from the slab's nearest atom, with z along the outward normal.", "cell_ang": [[12.857, 0.0, 0.0], [-2.052, 12.692, 0.0], [0.0, 0.0, 29.0]], "adsorbate": ["C 4.40 0.20 1.05", "C 3.02 0.55 0.54", "S 1.70 -0.41 1.36", "H 5.15 0.81 0.54", "H 4.48 0.38 2.13", "H 4.64 -0.85 0.86", "H 2.77 1.59 0.75", "H 2.94 0.41 -0.54", "H 2.12 -1.62 0.95"], "nearest_atoms_of_the_slab": ["H 0.00 0.00 0.00", "O 3.09 -2.99 -0.65", "H 0.56 -3.11 -0.58", "O 2.06 -1.38 -2.40", "O 3.44 2.12 -2.65", "O 5.23 3.16 -0.96", "O 4.65 -1.26 -1.98", "H 6.15 3.15 -0.65", "O 0.92 1.97 -1.95", "H 3.35 -3.92 -0.56", "Si 3.38 -2.26 -2.07", "O 5.81 1.10 -2.54", "O -0.71 0.34 -0.58", "Si 4.99 2.48 -2.42", "Si 1.97 2.73 -2.91", "O -0.33 -3.30 -0.91", "Si -0.35 0.98 -2.02", "Si 5.71 -0.47 -2.92"]}}, "orbital_levels_from_the_vacuum_eV": {"about": "A thin slab's edges differ from a thick crystal's, and may be those of either face. An empty level within 1.2 eV of the vacuum is left out.", "r²SCAN+rVV10": {"clean_slab_over_the_whole_zone": {"highest_filled": -8.31, "lowest_empty": -1.59}, "free_adsorbate": {"highest_filled": -5.78}, "with_the_adsorbate_on_the_mesh": {"highest_filled": -6.48, "lowest_empty": -1.57, "shares_of_those_on_the_adsorbate": [0.87, 0.07]}}, "HSE06": {"clean_slab_over_the_whole_zone": {"highest_filled": -9.17, "lowest_empty": -1.4}, "free_adsorbate": {"highest_filled": -6.4}, "with_the_adsorbate_on_the_mesh": {"highest_filled": -7.06, "lowest_empty": -1.37, "shares_of_those_on_the_adsorbate": [0.87, 0.1]}}}, "runs_below": "They are those on the slab with its adsorbate, and any that ran out of memory. The references' had like inputs, and are left out with their warnings. The first steps were stopped after six on purpose, which the DFT code can call a failure.", "run_times": ["relaxations with a learned potential, and not DFT, 2 runs (121 atoms): 2 to 40 s each on one shared H100.", "anneals by molecular dynamics, and relaxations with a learned potential, and not DFT (121 atoms): 47 s on one shared H100.", "search for poses with the learned potential PET-MAD-S 1.6.0 and D3 (121 atoms): 1,682 s on 16 vCPUs (AMD EPYC).", "r²SCAN+rVV10 first steps from several poses in the DFT code, 3 runs (121 atoms): 125 to 234 s each on 8 vCPUs (AMD EPYC).", "r²SCAN+rVV10 relaxation, 4 runs (121 atoms): 26 to 83 s each on 8 vCPUs (AMD EPYC).", "r²SCAN+rVV10 single point, 2 runs (121 atoms): 104 to 147 s each on 8 vCPUs (AMD EPYC).", "rev-vdW-DF2 and RPBE single points (121 atoms): 29 s on 8 vCPUs (AMD EPYC).", "HSE06 single point (121 atoms): 15 s on one H200.", "ωB97M-V single point (121 atoms): 23 s on one H200."]}